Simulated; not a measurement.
{"formula": "La2ScSnO", "space_group": "P4/mmm", "property": "orbital make-up of the electronic states", "method": {"name": "r²SCAN, with Löwdin's projections of the states", "program": "our DFT code", "known_error": "In our tests on 61 crystals, our DFT code and VASP agreed within 0.05 eV on a centre and 1 point on a share nine times in ten, but another choice of orbitals often changes a share by 10 to 60% of itself, and typically moves a centre by 0.1 eV, or by 0.3 for an early metal's d and 0.7 for a metal's p."}, "notes": ["Our DFT code projects the states on free atoms' orbitals, made orthogonal by Löwdin's method, and our own script averages over energy, so counts and shares are approximate.", "A shell's centre is the mean energy of the middle 80% of its filled states, over all its element's atoms, and its marks are the means around their 10% and 90% points. Its count includes its share of the bonds, so a formally empty shell has one too.", "What a shell has below the lowest energy that is counted, as in the 2s bands of N, O and F, is left out, so its count can be short.", "Energies are from the Fermi level, and states are counted down to −12 eV, or −17 for Sn 5s. A shell may have gaps between its marks, so its centre is a mean and needn't be a level. Weight in a distant band can pull a mark far out, and the centre too.", "Densities of states are of both spins, and are converged to about 5%, except beside narrow peaks and in dips. Those at the Fermi level are averaged over about 0.1 eV, so beside a steep edge they take in its tail.", "The rest of the states lies in shells that aren't named, such as most elements' outer s, or in no orbital, as between the atoms. Most metals' empty p shells aren't projected on, so their neighbours' counts and shares take in part of that weight.", "The d shells of La and Sc are wide enough to take in part of the neighbours' states, so their weight in the filled states and at the Fermi level can be too high.", "The f shell of La is empty in the free atom, so its count is mixed in from other states, and its weight in the filled states and at the Fermi level depends much on the projection.", "These states are calculated without spin–orbit coupling, which would split Sn 5p."], "caution": "The crystal's structure or ground state is in some doubt; see the notes after the results.", "values": {"filled_shells": {"La 5d": {"electrons_per_atom": 2.2, "centre_eV": -2.1, "lower_mark_eV": -6.5, "upper_mark_eV": -0.3}, "La 4f": {"electrons_per_atom": 0.2, "centre_eV": -1.87, "lower_mark_eV": -5.9, "upper_mark_eV": -0.2}, "Sc 3d": {"electrons_per_atom": 1.6, "centre_eV": -1.77, "lower_mark_eV": -6.3, "upper_mark_eV": -0.2}, "Sn 5s": {"electrons_per_atom": 1.3, "centre_eV": -7.36, "lower_mark_eV": -7.7, "upper_mark_eV": -6.5}, "Sn 5p": {"electrons_per_atom": 2.8, "centre_eV": -2.17, "lower_mark_eV": -3.0, "upper_mark_eV": -1.1}, "O 2p": {"electrons_per_atom": 4.8, "centre_eV": -5.83, "lower_mark_eV": -6.6, "upper_mark_eV": -5.1}}, "states_at_the_fermi_level_per_eV_per_atom": 0.5, "mean_states_per_eV_per_atom_in_ranges_from_the_fermi_level": {"−1.5 to 0 eV": 0.52, "−0.3 to 0 eV": 0.57, "0 to 0.3 eV": 0.76, "0 to 1.5 eV": 0.97}, "shares_at_the_fermi_level_percent": {"Sc 3d": 42, "La 5d": 34, "Sn 5p": 9, "La 4f": 8, "Sn 5s": 1, "O 2p": 1, "the rest": 6}, "states_at_the_fermi_level_per_eV_per_atom_of_its_element": {"La 5d": 0.43, "La 4f": 0.094, "Sc 3d": 1.05, "Sn 5s": 0.027, "Sn 5p": 0.22, "O 2p": 0.014}}, "structure": {"cell": {"a": 5.216, "c": 4.341}, "sites": [["La", "2e", 0, 0.5, 0.5], ["Sc", "1a", 0, 0, 0], ["Sn", "1c", 0.5, 0.5, 0], ["O", "1b", 0, 0, 0.5]], "relaxed_in": "r²SCAN", "starting_structure": "a calculated one from the Alexandria database"}, "ground_state": {"method": "r²SCAN", "program": "our DFT code", "energy_above_hull_meV_per_atom": 107, "magnetic_order": "antiferromagnetic"}, "notes_on_the_results": {"notes": ["Within 1.5 eV of the Fermi level the density of states, per eV and atom and averaged over about 0.1 eV, is highest (1.38) at the upper end of that range. Within 1.5 eV of the Fermi level it is lowest (0.21) at −1.05 eV.", "The remaining notes are on the crystal's structure and ground state.", "Only some starts reach its moments, and DFT often gives such a metal moments that the real one lacks, so this one's may not be real."]}, "run_times": {"this_property": ["Our DFT code, r²SCAN single point with density of states (10 atoms, 7×7×7 k-mesh, 13×13×13 k-mesh for the density of states, spin-polarised): 29 s on 16 vCPUs (Intel Xeon)."]}}